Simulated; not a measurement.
{"formula": "CaCo3V4O12", "space_group": "P1", "property": "electronic permittivity and Born charges", "method": {"name": "HSE06 perturbation theory, with the ions held, on the structure from r²SCAN+U (U = 2.3 eV on Co and 1 eV on V), in its magnetic order", "program": "dft", "known_error": "In our tests of HSE06 on 15 magnetic insulators, beside four in which it gave no value or didn't finish, the electronic permittivity was typically 6% from the measured one, and no crystal's mean error was much over 10%, except in two compounds of Eu, whose values were 20 and 51% too high."}, "notes": ["The indices and the reflectance, at normal incidence, hold well below the gap and above the vibrations, and the polarisability is by Clausius and Mossotti's relation. A single permittivity is a mean over directions, and the single index and the reflectance follow from the mean electronic permittivity. The principal indices are listed lowest first, and the birefringence is their spread.", "Tensors have x along a and y in the plane of a and b, and a Born tensor is that of the atom at its site's listed position, with a row for each direction of the field. An element's sites are numbered in the structure's order.", "The structure's stability wasn't tested in HSE06.", "The remaining notes are on the crystal's structure and ground state.", "In our tests on oxides, the gap in r²SCAN with a U missed measured ones by 0.5 eV on average, and was about as often too wide as too narrow.", "r²SCAN+U can choose the wrong magnetic order, or give one to a crystal that really has none.", "With a U, an order of the d orbitals can distort a crystal far more than it really does."], "caution": "Some of these results are doubtful; see the notes after them.", "values": {"electronic_permittivity": 6.55, "refractive_index": 2.56, "principal_refractive_indices": [2.508, 2.512, 2.653], "birefringence": 0.145, "reflectance_below_the_gap": 0.192, "electronic_polarisability_Å3_per_formula_unit": 30.8, "electronic_permittivity_tensor": [[7.01, -0.1, -0.12], [-0.1, 6.31, 0.03], [-0.12, 0.03, 6.32]], "born_charges_e": [{"site": "Ca", "mean": 2.51, "tensor": [[2.48, 0.06, -0.03], [0, 2.51, 0.21], [0.08, -0.19, 2.56]]}, {"site": "Co1", "mean": 2.3, "tensor": [[2.42, 0.03, -0.58], [-0.08, 2.35, 0.25], [-0.16, 0.32, 2.15]]}, {"site": "Co2", "mean": 2.31, "tensor": [[2.47, 0.45, 0.39], [0.15, 2.47, -0.33], [0.03, -0.24, 1.99]]}, {"site": "Co3", "mean": 2.32, "tensor": [[2.46, -0.6, 0.18], [-0.12, 1.88, -0.16], [0.14, 0.02, 2.63]]}, {"site": "V1", "mean": 6.33, "tensor": [[6.31, -0.57, 0.2], [-0.5, 6.39, 0.63], [0.18, -1.19, 6.29]]}, {"site": "V2", "mean": 6.33, "tensor": [[6.99, -0.11, 0.45], [1.43, 6.48, 0.08], [-0.32, 0.47, 5.52]]}, {"site": "V3", "mean": 6.16, "tensor": [[6.99, -0.47, -0.52], [-0.44, 5.68, -0.65], [1.23, -0.21, 5.8]]}, {"site": "V4", "mean": 6.35, "tensor": [[7.22, 0.54, -0.09], [-1.05, 5.63, 0.03], [-1.05, 0.42, 6.19]]}, {"site": "O1", "mean": -2.93, "tensor": [[-3.61, 0.64, 1.48], [0.88, -2.1, -0.83], [1.33, -0.85, -3.08]]}, {"site": "O2", "mean": -2.77, "tensor": [[-2.82, -1.14, -0.07], [-1.22, -3.57, 0], [-0.13, 0.13, -1.91]]}, {"site": "O3", "mean": -3.01, "tensor": [[-3.32, -1.39, -0.06], [-1.61, -3.85, 0.15], [0.15, 0.05, -1.85]]}, {"site": "O4", "mean": -2.94, "tensor": [[-3.14, 0.62, -1.06], [0.55, -2.2, 0.79], [-1.45, 0.78, -3.47]]}, {"site": "O5", "mean": -2.99, "tensor": [[-3.12, 1.19, -1.5], [1.28, -2.75, 0.87], [-1.31, 0.99, -3.1]]}, {"site": "O6", "mean": -2.83, "tensor": [[-2.65, 0.77, 1.09], [0.65, -2.53, -0.75], [1.27, -0.6, -3.32]]}, {"site": "O7", "mean": -2.83, "tensor": [[-2.85, 0.69, 1.4], [0.57, -2.34, -0.87], [1.3, -0.53, -3.3]]}, {"site": "O8", "mean": -2.84, "tensor": [[-2.79, 0.56, -1.02], [0.68, -2.34, 0.52], [-1.13, 0.92, -3.38]]}, {"site": "O9", "mean": -2.85, "tensor": [[-3.52, 1.05, -1.21], [0.94, -2.22, 1.03], [-1.27, 0.85, -2.81]]}, {"site": "O10", "mean": -2.96, "tensor": [[-3.57, -1.55, -0.31], [-1.56, -3.73, -0.05], [-0.02, -0.16, -1.57]]}, {"site": "O11", "mean": -2.67, "tensor": [[-2.64, -1.29, 0.03], [-1.43, -3.46, -0.02], [-0.23, 0.08, -1.91]]}, {"site": "O12", "mean": -3.0, "tensor": [[-3.3, 0.53, 1.25], [0.9, -2.28, -0.91], [1.35, -1.04, -3.42]]}]}, "structure": {"cell": {"a": 6.353, "b": 6.369, "c": 6.372, "alpha": 109.49, "beta": 109.49, "gamma": 109.25}, "sites": [["Ca", "1a", 0, 0, 0], ["Co", "1a", 0.4522, 0.5022, 0.9561], ["Co", "1a", 0.4961, 0.9592, 0.4531], ["Co", "1a", 0.9979, 0.4905, 0.4939], ["V", "1a", 0.4949, 0.0033, 0.9861], ["V", "1a", 0.5013, 0.4999, 0.491], ["V", "1a", 0.9801, 0.4861, 0.9834], ["V", "1a", 0.9968, 0.9899, 0.4912], ["O", "1a", 0.1049, 0.8163, 0.3046], ["O", "1a", 0.1885, 0.6851, 0.8757], ["O", "1a", 0.2047, 0.3054, 0.4995], ["O", "1a", 0.295, 0.4993, 0.1893], ["O", "1a", 0.297, 0.1155, 0.8239], ["O", "1a", 0.4763, 0.1795, 0.2919], ["O", "1a", 0.5165, 0.8148, 0.6978], ["O", "1a", 0.6909, 0.8859, 0.1879], ["O", "1a", 0.7114, 0.5189, 0.8253], ["O", "1a", 0.8069, 0.6908, 0.5175], ["O", "1a", 0.8219, 0.2909, 0.1147], ["O", "1a", 0.8874, 0.1764, 0.6919]], "relaxed_in": "r²SCAN+U (U = 2.3 eV on Co and 1 eV on V)", "starting_structure": "a measured one from the Crystallography Open Database"}, "ground_state": {"method": "r²SCAN+U", "program": "dft", "energy_above_hull_meV_per_atom": 57, "magnetic_order": "antiferromagnetic", "kind_of_order_is_decided_in_this_method": false}, "notes_on_the_results": {"notes": ["Where the gap without exact exchange is narrow or closed, as it is here, HSE06's electronic permittivity can be far off.", "The remaining notes are on the crystal's structure and ground state.", "The crystal's relaxation began in space group Im-3 with 20 atoms in the primitive cell, and didn't keep that symmetry.", "The magnetic order is undecided, since the lowest states are too close to rank with confidence.", "The pattern of the opposed spins is in doubt, since the order that was lowest in rougher runs seems to lack a change of structure by which the ground state gained. The gap depends on the order: in r²SCAN+U and on the same k-points, another state, with a net moment of 7.0 μB per formula unit, has a gap that is 0.25 eV narrower."]}, "run_times": {"this_property": ["HSE06 single point (40 atoms, 24 k-points, spin-polarised): 3.8 h on 16 vCPUs (AMD EPYC).", "HSE06 DFPT permittivity and Born charges with their ground state (40 atoms, 24 k-points, further k-points of its own for the field's response, spin-polarised): 30 min on 32 vCPUs (AMD EPYC).", "Together these used 77 vCPU-hours."]}}